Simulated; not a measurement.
{"formula": "Cs7SbH2Br2", "space_group": "Imm2", "property": "Bader charges", "method": {"name": "r²SCAN+rVV10, with Bader's analysis of the density", "program": "our DFT code", "known_error": "In our tests on over 100 crystals, our DFT code's and VASP's mean charges of an element differed by 0.01 e in the median, and by about 0.3 e at most, in perchlorates, where our DFT code's match a calculation with all the electrons."}, "notes": ["Sites are numbered by element in the order of the structure's list, and are given only where an element's atoms differ by 0.05 e or more.", "A Bader charge is not an oxidation state: in a salt it's usually smaller, and in an alloy it also counts how the atoms share the space.", "Our own script averages the atoms' charges, and gives any maximum of the density on a bond between two like atoms of a non-metal or metalloid to those atoms.", "The values leave out spin–orbit coupling.", "The remaining notes are on the crystal's structure and ground state.", "Without spin–orbit coupling, a narrow gap in r²SCAN+rVV10 of a compound of Sb, Te, Hg or Tl can be too wide as well as too narrow."], "structure": {"cell": {"a": 6.766, "b": 24.082, "c": 6.858}, "sites": [["Cs", "2a", 0, 0, 0], ["Cs", "4d", 0, 0.0977, 0.4479], ["Cs", "4d", 0, 0.2368, 0.9229], ["Cs", "4d", 0, 0.4039, 0.3955], ["Sb", "2b", 0, 0.5, 0.8865], ["H", "4d", 0, 0.1164, 0.8951], ["Br", "4d", 0, 0.2501, 0.4225]], "relaxed_in": "r²SCAN+rVV10", "starting_structure": "a calculated one from the Alexandria database"}, "values": {"mean_charges_e": {"Cs": 0.73, "Sb": -1.95, "H": -0.76, "Br": -0.83}, "charges_of_unlike_sites_e": {"Cs1": 0.69, "Cs2": 0.72, "Cs3": 0.79, "Cs4": 0.72}, "mean_basin_volumes_Å3": {"Cs": 44.0, "Sb": 87.5, "H": 22.0, "Br": 45.3}}, "ground_state": {"method": "r²SCAN+rVV10", "program": "our DFT code", "energy_above_hull_meV_per_atom": 73, "magnetic_order": "none"}, "notes_on_the_results": {"notes": ["The basins leave out 5% of the cell, where the density is under 0.001 electrons per bohr³."]}, "run_times": {"this_property": ["Our DFT code, r²SCAN+rVV10 single point with Bader charges (12 atoms, 64 k-points): 66 s on 4 vCPUs (Intel Xeon)."]}}